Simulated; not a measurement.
{"formula": "LaYSb", "space_group": "P4/nmm", "property": "optical response and colour of a metal", "method": {"name": "r²SCAN+rVV10", "program": "dft", "known_error": "In our tests on 21 metals, its reflectance near 633 nm missed the measured one by 4 percentage points in the median, but by 19 to 28 in copper, TiN and AuAl₂, and in an earlier test by 38 in VN."}, "notes": ["The spectrum is that of independent particles, without local fields or spin–orbit coupling. The free electrons' damping isn't calculated, but taken as 0.1 eV. The transitions between bands are smeared by 0.1 eV, and their lifetimes, which would smooth peaks and dips, are left out.", "A reflectance is a flat surface's at normal incidence, and the colour is that of its mirror reflection in daylight. They and ε are means over polarisations. The film is free-standing and has that mean ε, and the sunlight is AM1.5G. The sphere is far smaller than the wavelength, and a value for a range is a mean over photon energy. The dip is the lowest clear local minimum from 390 to 750 nm, and its place is only rough.", "These are the figures of the magnetic order that is given, and can change much with that order. The plasma energy and colour can be far off if the moments are false. r²SCAN+rVV10 misplaces the f levels of La, so the transitions from or to them are unreliable.", "The lowest plasmon is taken as the first energy at which ε₁ rises through zero with an ε₂ under 2, or under 5 if that zero is sharp. The strongest peak of energy loss can lie far higher. Over 8 eV ε₁ often grazes zero, so the plasmon can be many eV wide, and another zero could have counted. Its energy hasn't been tested against measurement."], "caution": "The crystal's structure or ground state is in some doubt; see the notes after the results.", "values": {"unscreened_plasma_energy_of_free_electrons_eV": 2.57, "least_unscreened_plasma_energy_over_polarisations_eV": 1.5, "polarisation_of_plasmon_and_onset": "across c", "lowest_plasmon_eV": 13.41, "interband_onset_eV": null, "reflectance_percent": {"450 nm": 35, "550 nm": 36, "633 nm": 39, "650 nm": 39}, "permittivity_at_633_nm": {"ε1": 5.2, "ε2": 11}, "dip_in_reflectance": {"wavelength_nm": 450, "reflectance_percent": 35}, "interband_ε2": {"0.5 eV": 17, "0.75 eV": 20, "1 eV": 22, "1.25 eV": 17, "1.5 eV": 13, "2 eV": 11, "3 eV": 11, "5 eV": 6.2}, "colour_CIELAB": {"L*": 67, "a*": 3, "b*": 2, "C*": 3}, "sunlight_absorbed_by_an_opaque_piece_percent": 57, "daylight_through_a_10_nm_film_percent": 40, "width_of_hyperbolic_range_eV": 0.0, "absorption_of_a_small_sphere_in_water_um2_per_um3": {"400 to 700 nm": 14, "700 to 1350 nm": 7.7}, "mean_interband_ε2_from_800_to_2500_nm": 18}, "structure": {"origin_choice": 2, "cell": {"a": 4.583, "c": 8.878}, "sites": [["La", "2c", 0.25, 0.25, 0.3559], ["Y", "2a", 0.75, 0.25, 0], ["Sb", "2c", 0.25, 0.25, 0.7392]], "relaxed_in": "r²SCAN+rVV10", "starting_structure": "a calculated one from the Alexandria database"}, "ground_state": {"method": "r²SCAN+rVV10", "program": "dft", "energy_above_hull_meV_per_atom": 4, "magnetic_order": "ferrimagnetic", "kind_of_order_is_decided_in_this_method": false}, "notes_on_the_results": {"notes": ["The free electrons' plasma energy is 2.57 eV (3.0 across c and 1.5 along c). The plasmon is given for light polarised across c, where the crystal conducts best. That polarisation's ε₁ first rises through zero at 0.61 eV, but with an ε₂ of 20 that is too damped to count as a plasmon. The lowest zero that is sharp, or has little loss, is the plasmon at 13.41 eV.", "Up to 8 eV, the mean ε₂ of the transitions between bands has local peaks of 23 at 1.0 eV, 12 at 3.3 eV and 9.3 at 5.8 eV. For light polarised across c, the ε₂ of the transitions between bands is already over 1 at 0.3 eV, the lowest energy that is looked at, so no onset is given. A clear window, in which it stays under 1 just above the plasmon, is looked for only where the plasmon lies under 5 eV.", "At 633 nm, depending on the polarisation, it reflects 36% across c and 45% along c, a contrast of 9 points.", "Between 0.5 and 5 eV, a small sphere of it in water absorbs with its most prominent peak at 4.68 eV, where its cross-section for each volume is 66 μm² per μm³ and ε is −0.89 + 6.0i for the polarisation that absorbs most. The sphere's plasmon needs ε₁ near −3.5 and a small ε₂.", "From 4.00 eV to 4.72 eV, ε₁ is negative for one polarisation and positive for another, and that is the widest of several such stretches. But to count as hyperbolic it has to be larger in size than ε₂ in both, and no such range is 0.05 eV wide. Within that stretch it comes nearest at 4.44 eV, where ε is −1.8 + 8.4i across c and 0.96 + 7.4i along c.", "The remaining notes are on the crystal's structure and ground state.", "The magnetic order is undecided, since the lowest states are too close to rank with confidence. DFT often gives a metal weak moments that the real one lacks, so this one's may not be real."]}, "run_times": {"this_property": ["r²SCAN+rVV10 single point with independent-particle optics (6 atoms, 486 k-points, 123 bands, k·p interpolation between the k-points, spin-polarised): 2.7 min on 4 vCPUs (AMD EPYC)."]}}